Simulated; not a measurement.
{"formula": "Nd3AgSiS7", "space_group": "P6_3", "property": "band gap under pressure", "method": {"name": "r²SCAN, from cells of slightly less and more volume with the shape and atoms relaxed, at 0 K", "program": "our DFT code", "known_error": "In our tests of r²SCAN on nine mostly stiff crystals without moments, the gap's dE/d ln V was on average 1.0 eV from the measured one and its dE/dP 7 meV per GPa, though a soft crystal's error per GPa can be many times that; none of those tests used our PAW files with 4f in the core."}, "notes": ["With 4f held in the core, the band edges are those of the other electrons, and the real crystal may have a 4f level between them.", "The remaining notes are on the crystal's structure and ground state.", "Nd is calculated as trivalent, with its 4f electrons held in the core, so their moment and levels are left out. Its PAW file is pslibrary's, regenerated with an added f projector that was set by agreement with VASP.", "r²SCAN puts Cu's and Ag's filled d levels too high, so such a compound's gap is typically 0.6 to 1.1 eV too narrow, and can close."], "caution": "Some of these results are doubtful; see the notes after them.", "structure": {"cell": {"a": 10.33, "c": 5.756}, "sites": [["Ag", "2a", 0, 0, 0], ["Nd", "6c", 0.1228, 0.3598, 0.4626], ["Si", "2b", "1/3", "2/3", 0.8732], ["S", "2b", "1/3", "2/3", 0.2383], ["S", "6c", 0.09, 0.2673, 0.9762], ["S", "6c", 0.1163, 0.5915, 0.7289]], "relaxed_in": "r²SCAN", "starting_structure": "a calculated one from the Materials Project"}, "values": {"gap_slope_with_pressure_meV_per_GPa": -20.6, "gap_slope_with_log_volume_eV": 1.47, "least_direct_gap_slope_with_log_volume_eV": 0.75, "hydrostatic_bulk_modulus_GPa": 71.3}, "ground_state": {"method": "r²SCAN", "program": "our DFT code", "energy_above_hull_meV_per_atom": 0, "band_gap_eV": 2.05, "magnetic_order_without_4f_moments": "none"}, "notes_on_the_results": {"notes": ["With 2% less and more volume (steps of 0.02 in ln V), and the shape and atoms relaxed, the pressure changes by +1.49 and −1.37 GPa, which is a bulk modulus of 71.3 GPa. Each 1% of volume changes a by 0.36% and c by 0.28%.", "The r²SCAN gap changes by −30 meV when squeezed and by +29 meV when stretched, so dE/d ln V is 1.47 eV and dE/dP is −20.6 meV per GPa.", "The least direct gap changes by −15 meV when squeezed and by +15 meV when stretched, so its dE/d ln V is 0.75 eV and its dE/dP is −10.6 meV per GPa.", "A slope of under 1 eV in the volume is within the method's error, so even its sign is unsure."]}, "run_times": {"this_property": ["Our DFT code, r²SCAN relaxation in a fixed cell, 7 runs (24 atoms, 112 k-points): from 32 s (3 steps) to 59 s (5 steps) on 16 vCPUs (AMD EPYC), summing to 5.1 min.", "Our DFT code, r²SCAN single point with band energies, 3 runs (24 atoms, 36 k-points, bands at 35 k-points): 19 to 26 s each on 16 vCPUs (AMD EPYC), summing to 69 s.", "Together these used 99 vCPU-minutes."]}}